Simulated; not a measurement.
{"formula": "Sc4RhAg2In", "space_group": "R-3m", "property": "plasma frequency and Fermi velocity", "method": {"name": "r²SCAN", "program": "The DFT code and BoltzTraP2 26.3.1", "known_error": "In our tests on 28 metals, its plasma frequencies missed the measured ones by 13% in the median and were mostly too high, most of all in the magnets Fe and FeSn, at 1.7 and 2.6 times the measured."}, "notes": ["BoltzTraP2 interpolated the bands from 396 irreducible k-points. The sums over the Fermi surface are at 300 K, without spin–orbit coupling. The plasma frequency is Drude's, unscreened. All electrons are taken to have one mean free path λ, which isn't calculated. Correlations that make electrons heavier are left out."], "values": {"plasma_frequency_eV": 3.89, "rms_fermi_velocity_1e5_m_per_s": 4.2, "resistivity_times_mean_free_path_1e-16_ohm_m2": 14.3, "lowest_plasma_frequency_eV": 3.51, "highest_plasma_frequency_eV": 4.07, "resistivity_times_mean_free_path_along_best_axis_1e-16_ohm_m2": 13.1, "resistivity_times_mean_free_path_along_worst_axis_1e-16_ohm_m2": 17.4}, "structure": {"cell": {"a": 4.82, "c": 23.429}, "sites": [["Sc", "6c", 0, 0, 0.1142], ["Sc", "6c", 0, 0, 0.3678], ["Rh", "3a", 0, 0, 0], ["Ag", "6c", 0, 0, 0.2426], ["In", "3b", 0, 0, 0.5]], "relaxed_in": "r²SCAN", "starting_structure": "a calculated one from the Alexandria database"}, "ground_state": {"method": "r²SCAN", "program": "dft", "energy_above_hull_meV_per_atom": 17, "magnetic_order": "none"}, "notes_on_the_results": {"notes": ["The plasma frequency is 4.07 eV in the ab plane and 3.51 along c, with a root mean square of 3.89. On their own k-mesh, these sums have 0.65 states per eV and atom at the Fermi level.", "The resistivity times λ is 13.1 × 10⁻¹⁶ Ω m² in the ab plane and 17.4 along c, with a harmonic mean of 14.3."]}, "run_times": {"this_property": ["r²SCAN single point with band energies, 2 runs (8 atoms, 256 k-points): 18 s (bands at 58 k-points) and 20 s (bands at 144 k-points) on 4 vCPUs (AMD EPYC).", "r²SCAN single point with band energies, 3 runs (8 atoms, 256 k-points): from 11 s (bands at 320 k-points) to 16 s (bands at 396 k-points) on 16 vCPUs (AMD EPYC), summing to 39 s.", "BoltzTraP2, band interpolation and Boltzmann transport, 3 runs (8 atoms, 5 bands): from 6 s (58 irreducible k-points) to 7 s (396 irreducible k-points) on 4 vCPUs (AMD EPYC), summing to 19 s.", "Together these used 14 vCPU-minutes."]}}